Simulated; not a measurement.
{"formula": "ScHfZr4", "space_group": "Immm", "property": "relaxed structure and formation energy", "method": {"name": "r²SCAN", "program": "dft", "known_error": "On alloys and other crystals with few anions or none in our tests, it missed measured formation enthalpies by 0.05 eV per atom and volumes by 1.5% on average. Its competing phases and elements may have used any of our builds. Put on one zero, their energies agreed within 0.13 meV per atom in nine of ten, but about one magnetic run in fifty ended in another state."}, "notes": ["A learned potential took the relaxation's first steps, and DFT finished it. No distortion of lower symmetry was looked for, except any that an order of spins or orbitals brings, so the crystal may be unstable against one.", "The values with spin–orbit coupling rest on a further run, with no atom moved. All the others leave it out.", "The hull is built from a list of measured and predicted phases of these elements, in the same method. Most of those were relaxed by a learned potential and then loosely by DFT, which in a few left the potential's cell as it was.", "In our tests the cohesive energies of 22 transition metals missed by 0.4 eV per atom on average, and a compound carries its elements' errors in proportion.", "The states at the Fermi level are averaged over about 0.1 eV.", "The formation energy is relative to hcp Sc (ferromagnetic in r²SCAN, unlike the real metal; the moments lower that metal by about 40 meV per Sc atom), hcp Hf and ω-Zr (lower in r²SCAN than its usual form).", "Our list of phases has no other structure of this formula, so none was compared."], "values": {"formation_energy_eV_per_atom": -0.035, "energy_above_hull_meV_per_atom": 0, "cohesive_energy_eV_per_atom": 5.56, "band_gap_eV": 0.0, "states_at_fermi_level_per_eV_per_atom": 0.5, "unenhanced_sommerfeld_coefficient_mJ_per_K2_per_mol_of_atoms": 1.17, "density_g_per_cm3": 7.17, "volume_Å3_per_atom": 22.72, "magnetic_order": "none", "formation_energy_with_spin_orbit_eV_per_atom": -0.036, "band_gap_with_spin_orbit_eV": 0.0, "states_at_fermi_level_with_spin_orbit_per_eV_per_atom": 0.5, "dimensions_of_bonding": 3, "is_polar": false, "nearest_neighbours_Å": {"Zr–Zr": 2.88, "Sc–Hf": 3.15}, "neighbours": {"Sc": "2 Hf at 3.15 Å and 12 Zr at 3.29 Å", "Hf": "2 Sc at 3.15 Å and 12 Zr (8 at 3.28 and 4 at 3.29 Å)", "Zr": "5 Zr at 2.88 to 3.16 Å, 3 Hf (2 at 3.28 and 1 at 3.29 Å) and 3 Sc at 3.29 Å"}, "lowest_mixture_of_other_formulas": [{"formula": "HfZr2", "space_group": "P6/mmm", "share_of_atoms": 0.5, "formation_energy_eV_per_atom": -0.03, "structure_is_from": "OQMD"}, {"formula": "ScZr8", "space_group": "P6/mmm", "share_of_atoms": 0.375, "formation_energy_eV_per_atom": -0.02, "structure_is_by_analogy": true}, {"formula": "Sc", "share_of_atoms": 0.125}], "energy_above_that_mixture_meV_per_atom": -12}, "structure": {"cell": {"a": 4.997, "b": 6.308, "c": 8.651}, "sites": [["Sc", "2a", 0, 0, 0], ["Hf", "2d", 0.5, 0, 0.5], ["Zr", "8l", 0, 0.2494, 0.3336]], "relaxed_in": "r²SCAN", "before_relaxation": {"source": "a calculated one from the Open Quantum Materials Database", "space_group": "Immm", "cell": {"a": 4.999, "b": 6.285, "c": 8.655}, "sites": [["Sc", "2a", 0, 0, 0], ["Hf", "2d", 0.5, 0, 0.5], ["Zr", "8l", 0, 0.2494, 0.3333]]}}, "notes_on_the_results": {"notes": ["The relaxed crystal is itself among the listed phases, one from OQMD.", "No lower state came from starting with parallel spins."]}, "run_times": {"relaxation_and_ground_state": ["The learned potential PET-MAD, first guess at the structure, which DFT may not use (6 atoms): 12 s on 4 vCPUs (Intel Xeon).", "r²SCAN single point, 5 runs (6 atoms): from 9 s (240 k-points, light settings) to 20 s (640 k-points) on 4 vCPUs (AMD EPYC), summing to 70 s.", "r²SCAN relaxation (6 atoms, 288 k-points, 5 steps): 15 s on 4 vCPUs (AMD EPYC).", "r²SCAN single point with band energies (6 atoms, 384 k-points, bands at 244 k-points): 12 s on 16 vCPUs (AMD EPYC).", "r²SCAN single point with density of states (6 atoms, 180 k-points, 1,440-point k-mesh for the density of states): 19 s on 4 vCPUs (AMD EPYC).", "r²SCAN+SOC single point with density of states (6 atoms, 180 k-points, 1,440-point k-mesh for the density of states): 23 s on 16 vCPUs (AMD EPYC).", "Together these used 17 vCPU-minutes."]}}